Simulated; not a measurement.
{"formula": "Ca3Zn2In", "space_group": "Cmmm", "property": "plasma frequency and Fermi velocity", "method": {"name": "r²SCAN", "program": "The DFT code and BoltzTraP2 26.3.1", "known_error": "In our tests on 28 metals, its plasma frequencies missed the measured ones by 13% in the median and were mostly too high, most of all in the magnets Fe and FeSn, at 1.7 and 2.6 times the measured."}, "notes": ["BoltzTraP2 interpolated the bands from 224 irreducible k-points. The sums over the Fermi surface are at 300 K, without spin–orbit coupling. The plasma frequency is Drude's, unscreened. All electrons are taken to have one mean free path λ, which isn't calculated. Correlations that make electrons heavier are left out."], "structure": {"cell": {"a": 5.264, "b": 15.77, "c": 3.726}, "sites": [["Ca", "2a", 0, 0, 0], ["Ca", "4i", 0, 0.3276, 0], ["Zn", "4j", 0, 0.1626, 0.5], ["In", "2c", 0.5, 0, 0.5]], "relaxed_in": "r²SCAN", "starting_structure": "a calculated one from the Alexandria database"}, "values": {"plasma_frequency_eV": 5.46, "rms_fermi_velocity_1e5_m_per_s": 7.39, "resistivity_times_mean_free_path_1e-16_ohm_m2": 13.2, "lowest_plasma_frequency_eV": 5.25, "highest_plasma_frequency_eV": 5.57, "resistivity_times_mean_free_path_along_best_axis_1e-16_ohm_m2": 12.2, "resistivity_times_mean_free_path_along_worst_axis_1e-16_ohm_m2": 14.2}, "ground_state": {"method": "r²SCAN", "program": "dft", "energy_above_hull_meV_per_atom": 45, "magnetic_order": "none"}, "notes_on_the_results": {"notes": ["The plasma frequency is 5.57 eV along b, 5.55 along c and 5.25 along a, with a root mean square of 5.46. On their own k-mesh, these sums have 0.54 states per eV and atom at the Fermi level.", "The resistivity times λ is 12.2 × 10⁻¹⁶ Ω m² along c, 13.2 along b and 14.2 along a, with a harmonic mean of 13.2."]}, "run_times": {"this_property": ["r²SCAN single point with band energies (6 atoms, 288 k-points, bands at 100 k-points): 21 s on 4 vCPUs (AMD EPYC).", "r²SCAN single point with band energies, 2 runs (6 atoms, 288 k-points): 7 s (bands at 224 k-points) and 9 s (bands at 320 k-points) on 16 vCPUs (AMD EPYC).", "BoltzTraP2, band interpolation and Boltzmann transport, 2 runs (6 atoms, 4 bands): 8 s (100 irreducible k-points) and 10 s (224 irreducible k-points) on 4 vCPUs (AMD EPYC).", "Together these used 6.9 vCPU-minutes."]}}